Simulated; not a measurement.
{"series": "Al0.67Sc0.33N with n Y on cation sites, in a cell of 48 formula units, as a film at -3% strain", "what_changes": "the number n", "about": "These values are gathered from the members' own records, and the series may have further members that aren't given here. A pair of members is compared in the methods that have both. The methods disagree on it if two put it in opposite orders, each by more than any stated margin, and it's otherwise too close to tell if one is within that margin. Signs are counted likewise. A percentage is null where the mean size is within the margin. Agreement between methods doesn't show that they're right.", "quantities": [{"quantity": "the wurtzite phase's gap, in eV", "methods_and_checks": ["DFT, from structures that the learned potential PET-MAD proposed. Each semilocal functional has its own relaxations, and any other method is a single point on those of r²SCAN+rVV10. A film is a bulk cell, strained from its own composition's stress-free wurtzite phase. The gap counts a defect's level. The nearest checks against measurements follow. The HSE06 gap, against AlScN, AlBN, AlYN and ZnMgO films: 12% off on 13 values (mark 10%); the changes are 39% off; 7 of 8 go the right way. This missed our marks."], "members": [{"member": "n = 0 (Al32Sc16N48)", "r²SCAN+rVV10": 3.96, "r²SCAN": 3.98, "PBEsol": 3.52, "LDA": 3.49, "HSE06": 4.86}, {"member": "n = 4 (Al28Sc16Y4N48)", "r²SCAN+rVV10": 3.54, "r²SCAN": 3.56, "PBEsol": 3.1, "LDA": 3.08, "HSE06": 4.41}, {"member": "n = 8 (Al24Sc16Y8N48)", "r²SCAN+rVV10": 3.25, "r²SCAN": 3.28, "PBEsol": 2.84, "LDA": 2.81, "HSE06": 4.11}], "agreement": {"margin": 0.03, "all methods": {"on_each_member's_sign": {"agree": 3, "disagree": 0}, "on_each_pair's_order": {"agree": 3, "disagree": 0}}, "r²SCAN against r²SCAN+rVV10": {"on_each_member's_sign": {"agree": 3, "disagree": 0}, "on_each_pair's_order": {"agree": 3, "disagree": 0}, "mean_difference": 0.0233, "mean_absolute_difference_as_percent_of_the_mean_size": 0.7, "mean_absolute_difference_in_changes_between_members_as_percent_of_their_mean_size": 1.4}, "PBEsol against r²SCAN+rVV10": {"on_each_member's_sign": {"agree": 3, "disagree": 0}, "on_each_pair's_order": {"agree": 3, "disagree": 0}, "mean_difference": -0.43, "mean_absolute_difference_as_percent_of_the_mean_size": 12.0, "mean_absolute_difference_in_changes_between_members_as_percent_of_their_mean_size": 4.2}, "LDA against r²SCAN+rVV10": {"on_each_member's_sign": {"agree": 3, "disagree": 0}, "on_each_pair's_order": {"agree": 3, "disagree": 0}, "mean_difference": -0.457, "mean_absolute_difference_as_percent_of_the_mean_size": 12.7, "mean_absolute_difference_in_changes_between_members_as_percent_of_their_mean_size": 4.2}, "HSE06 against r²SCAN+rVV10": {"on_each_member's_sign": {"agree": 3, "disagree": 0}, "on_each_pair's_order": {"agree": 3, "disagree": 0}, "mean_difference": 0.877, "mean_absolute_difference_as_percent_of_the_mean_size": 24.5, "mean_absolute_difference_in_changes_between_members_as_percent_of_their_mean_size": 5.6}}}, {"quantity": "the barrier to uniform reversal by the layered hexagonal structure, in meV per formula unit", "methods_and_checks": ["DFT, from structures that the learned potential PET-MAD proposed. Each semilocal functional has its own relaxations, and any other method is a single point on those of r²SCAN+rVV10. A film is a bulk cell, strained from its own composition's stress-free wurtzite phase. A barrier is its top over the starting state, so it leaves out the larger climb from any lower structure on the way. Barriers have no measured values. The nearest checks against measurements follow, for r²SCAN+rVV10. The steepest slope of a uniform reversal's energy against its polarisation, in stress-free cells, against alloy films' coercive fields: 4.0 times as large on 9 values (mark 50%). This missed our marks. In clamped AlScN it's 6 times. Films switch by nuclei and moving walls. That slope's relative changes, against those of coercive fields: the changes are 39% off; 12 of 14 go the right way. This met our marks."], "members": [{"member": "n = 0 (Al32Sc16N48)", "r²SCAN+rVV10": 467.8, "r²SCAN": 476.7, "PBEsol": 417.3, "LDA": 415.9, "HSE06": 462.3}, {"member": "n = 4 (Al28Sc16Y4N48)", "r²SCAN+rVV10": 399.3, "r²SCAN": 426.5, "PBEsol": 326.6, "LDA": 313.6, "HSE06": 407.6}, {"member": "n = 8 (Al24Sc16Y8N48)", "r²SCAN+rVV10": 328.6, "r²SCAN": 351.0, "PBEsol": 270.3, "LDA": 255.9, "HSE06": 335.4}], "agreement": {"margin": 2.0, "all methods": {"on_each_member's_sign": {"agree": 3, "disagree": 0}, "on_each_pair's_order": {"agree": 3, "disagree": 0}}, "r²SCAN against r²SCAN+rVV10": {"on_each_member's_sign": {"agree": 3, "disagree": 0}, "on_each_pair's_order": {"agree": 3, "disagree": 0}, "mean_difference": 19.5, "mean_absolute_difference_as_percent_of_the_mean_size": 4.9, "mean_absolute_difference_in_changes_between_members_as_percent_of_their_mean_size": 13.1}, "PBEsol against r²SCAN+rVV10": {"on_each_member's_sign": {"agree": 3, "disagree": 0}, "on_each_pair's_order": {"agree": 3, "disagree": 0}, "mean_difference": -60.5, "mean_absolute_difference_as_percent_of_the_mean_size": 15.2, "mean_absolute_difference_in_changes_between_members_as_percent_of_their_mean_size": 15.9}, "LDA against r²SCAN+rVV10": {"on_each_member's_sign": {"agree": 3, "disagree": 0}, "on_each_pair's_order": {"agree": 3, "disagree": 0}, "mean_difference": -70.1, "mean_absolute_difference_as_percent_of_the_mean_size": 17.6, "mean_absolute_difference_in_changes_between_members_as_percent_of_their_mean_size": 24.3}, "HSE06 against r²SCAN+rVV10": {"on_each_member's_sign": {"agree": 3, "disagree": 0}, "on_each_pair's_order": {"agree": 3, "disagree": 0}, "mean_difference": 3.2, "mean_absolute_difference_as_percent_of_the_mean_size": 1.7, "mean_absolute_difference_in_changes_between_members_as_percent_of_their_mean_size": 9.9}}}, {"quantity": "the barrier on the lowest free path found, in meV per formula unit", "methods_and_checks": ["DFT, from structures that the learned potential PET-MAD proposed. Each semilocal functional has its own relaxations, and any other method is a single point on those of r²SCAN+rVV10. A film is a bulk cell, strained from its own composition's stress-free wurtzite phase. A barrier is its top over the starting state, so it leaves out the larger climb from any lower structure on the way. On a free path the rows of atoms needn't reverse in step, so its barrier depends on the cell's size. The main method is r²SCAN+rVV10. The other methods have only the saddle that is highest in the main one. Barriers have no measured values. The nearest checks against measurements follow, for r²SCAN+rVV10. The steepest slope of a uniform reversal's energy against its polarisation, in stress-free cells, against alloy films' coercive fields: 4.0 times as large on 9 values (mark 50%). This missed our marks. In clamped AlScN it's 6 times. Films switch by nuclei and moving walls. That slope's relative changes, against those of coercive fields: the changes are 39% off; 12 of 14 go the right way. This met our marks."], "members": [{"member": "n = 0 (Al32Sc16N48)", "r²SCAN+rVV10": 68.8, "r²SCAN": 63.2, "PBEsol": 69.0, "LDA": 73.8, "HSE06": 61.2}, {"member": "n = 4 (Al28Sc16Y4N48)", "r²SCAN+rVV10": 69.1, "r²SCAN": 65.0, "PBEsol": 66.7, "LDA": 70.3, "HSE06": 63.7}, {"member": "n = 8 (Al24Sc16Y8N48)", "r²SCAN+rVV10": 57.8, "r²SCAN": 55.3, "PBEsol": 54.8, "LDA": 56.7, "HSE06": 53.5}], "agreement": {"margin": 2.0, "all methods": {"on_each_member's_sign": {"agree": 3, "disagree": 0}, "on_each_pair's_order": {"agree": 2, "disagree": 1}}, "r²SCAN against r²SCAN+rVV10": {"on_each_member's_sign": {"agree": 3, "disagree": 0}, "on_each_pair's_order": {"agree": 2, "disagree": 0, "too_close_to_tell": 1}, "mean_difference": -4.07, "mean_absolute_difference_as_percent_of_the_mean_size": 6.2, "mean_absolute_difference_in_changes_between_members_as_percent_of_their_mean_size": 27.4}, "PBEsol against r²SCAN+rVV10": {"on_each_member's_sign": {"agree": 3, "disagree": 0}, "on_each_pair's_order": {"agree": 2, "disagree": 0, "too_close_to_tell": 1}, "mean_difference": -1.73, "mean_absolute_difference_as_percent_of_the_mean_size": 2.9, "mean_absolute_difference_in_changes_between_members_as_percent_of_their_mean_size": 28.3}, "LDA against r²SCAN+rVV10": {"on_each_member's_sign": {"agree": 3, "disagree": 0}, "on_each_pair's_order": {"agree": 2, "disagree": 0, "too_close_to_tell": 1}, "mean_difference": 1.7, "mean_absolute_difference_as_percent_of_the_mean_size": 3.7, "mean_absolute_difference_in_changes_between_members_as_percent_of_their_mean_size": 54.0}, "HSE06 against r²SCAN+rVV10": {"on_each_member's_sign": {"agree": 3, "disagree": 0}, "on_each_pair's_order": {"agree": 2, "disagree": 0, "too_close_to_tell": 1}, "mean_difference": -5.77, "mean_absolute_difference_as_percent_of_the_mean_size": 8.8, "mean_absolute_difference_in_changes_between_members_as_percent_of_their_mean_size": 29.2}}}, {"quantity": "the polarisation that reverses by the layered hexagonal structure, in μC/cm²", "methods_and_checks": ["DFT, from structures that the learned potential PET-MAD proposed. Each semilocal functional has its own relaxations, and any other method is a single point on those of r²SCAN+rVV10. A film is a bulk cell, strained from its own composition's stress-free wurtzite phase. The nearest checks against measurements follow, for r²SCAN+rVV10. The polarisation, against the remanent one of AlScN, AlBN, AlYN, AlGdN, GaScN and ZnMgO films: 7% off on 15 values (mark 10%); the changes are 37% off; 6 of 6 go the right way. This met our marks."], "members": [{"member": "n = 0 (Al32Sc16N48)", "r²SCAN+rVV10": 129.2, "r²SCAN": 129.3, "PBEsol": 128.2, "LDA": 129.6}, {"member": "n = 4 (Al28Sc16Y4N48)", "r²SCAN+rVV10": 120.8, "r²SCAN": 121.1, "PBEsol": 119.5, "LDA": 120.5}, {"member": "n = 8 (Al24Sc16Y8N48)", "r²SCAN+rVV10": 111.1, "r²SCAN": 111.9, "PBEsol": 109.0, "LDA": 109.0}], "agreement": {"margin": 0.3, "all methods": {"on_each_member's_sign": {"agree": 3, "disagree": 0}, "on_each_pair's_order": {"agree": 3, "disagree": 0}}, "r²SCAN against r²SCAN+rVV10": {"on_each_member's_sign": {"agree": 3, "disagree": 0}, "on_each_pair's_order": {"agree": 3, "disagree": 0}, "mean_difference": 0.4, "mean_absolute_difference_as_percent_of_the_mean_size": 0.3, "mean_absolute_difference_in_changes_between_members_as_percent_of_their_mean_size": 3.9}, "PBEsol against r²SCAN+rVV10": {"on_each_member's_sign": {"agree": 3, "disagree": 0}, "on_each_pair's_order": {"agree": 3, "disagree": 0}, "mean_difference": -1.47, "mean_absolute_difference_as_percent_of_the_mean_size": 1.2, "mean_absolute_difference_in_changes_between_members_as_percent_of_their_mean_size": 6.1}, "LDA against r²SCAN+rVV10": {"on_each_member's_sign": {"agree": 3, "disagree": 0}, "on_each_pair's_order": {"agree": 3, "disagree": 0}, "mean_difference": -0.667, "mean_absolute_difference_as_percent_of_the_mean_size": 0.8, "mean_absolute_difference_in_changes_between_members_as_percent_of_their_mean_size": 13.8}}}]}